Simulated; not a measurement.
{"series": "F atoms in place of O in amorphous In–Ga oxide (In:Ga = 1:1)", "what_changes": "the site, named by the metals about the O that was taken out", "about": "These values are gathered from the members' own records, and the series may have further members that aren't given here. A pair of members is compared in the methods that have both. The methods disagree on it if two put it in opposite orders, each by more than any stated margin, and it's otherwise too close to tell if one is within that margin. Signs are counted likewise. A percentage is null where the mean size is within the margin. Agreement between methods doesn't show that they're right.", "quantities": [{"quantity": "the level (+1/−1) from the conduction edge, in eV", "methods_and_checks": ["Plane-wave PAW DFT in our DFT code, in periodic amorphous cells of about 72 metal atoms that a learned potential quenched and r²SCAN relaxed. r²SCAN found the structures, and the hybrids are single points there. DD-PBE0 has 1/ε∞ of exact exchange, and HISS is a double range-separated hybrid. Each site is an O that was chosen at random, apart from its cell's others. \"HSE06, relaxed\" is no single point, but has each structure converged again in HSE06. At each charge DFT relaxed starting structures about the site. Where a first round of those gave a form of the wanted sort, with an even number of electrons, a learned potential proposed more. The lowest form of that sort was taken, which needn't be the lowest in the cell. Where hops were searched, it then settled, step by step, into any lower minimum that it reaches with its charge kept, either over less than 0.2 eV or, if that minimum is no hop away, by a way no higher than its lowest hop. The film wasn't annealed about it. At +1 it's the ion F⁻ at the chosen O's site, or within 2.5 Å of it. At −1, r²SCAN searched for a form that traps two further electrons on metals, of which one lies within 4.2 Å of that site or of the ion. Where there is none, or the level (+1/−1) lies over the conduction edge, it's a shallow donor as far as this search shows, and any such trap is at most metastable. Its starts had the ion at or beside its site, so that form and level are for an ion that has had no time to diffuse away. Parting into a neutral vacancy and a distant ion is often lower, and is estimated apart, where both were calculated. That adds the vacancy's formation energy to that of the added ion that is its cell's lowest in r²SCAN, with no interaction or barrier. Charge 0 wasn't searched, since all three traps of one electron that we tested gave it to the band in a larger cell. A formation energy has the Fermi level at the same method's conduction edge, counts F from ½F₂ and O from ½O₂ at rest, and has Kumagai and Oba's correction for a charge's images. A level (q/q′) is the Fermi level at which those charges' lowest forms tie. Unless they say otherwise, levels are counted from the same method's conduction edge in the perfect cell, with its atoms at rest, so a positive one is in the band. The valence edge is that cell's highest filled level, and a level under it means that the holes would rather be in the band. Two charges' forms may lie at different places, and what is calculated from both then includes the energy of that move. A site that has no such form, as one that traps nothing, has no value. At 30 sites of ten such defects in three compositions, r²SCAN's search was repeated with up to twice the starts and other random shakes. Of their 55 forms, 51 kept their energy within 0.05 eV. The other four differed by 0.3 to 0.5 eV (20 to 35% of r²SCAN's mean gap), two each way, so a search can miss a lower form. The two that fell were among the five traps beside F or Cl, so the level (+1/−1) may well be too high, there by 0.15 eV. In cells four times as large, relaxed again in r²SCAN at the lower cutoff and with no new search, 55 formation energies moved by 0.13 eV, and 39 levels by 0.12 (root mean squares; both about 9% of that gap). Those of charged added O, of two holes and of two trapped electrons moved by up to 0.5. At the same structures, 16 r²SCAN levels differed in VASP by 0.04 eV, and 47 formation energies by 0.08 (root mean squares; 3 and 6% of that gap). From each method's conduction edge, 27 two-electron levels of added O, and of N, F or Cl in an O's place, lay on average 0.60 eV higher in r²SCAN than in the RPA with G₀W₀'s edge, and 0.42 higher in HSE06 (20 and 14% of G₀W₀'s gap). DD-PBE0's and HISS's differed from the RPA's by 2 and 4% of it (root mean squares). No energy or level of this defect in an amorphous film was compared with a measurement, so those and their trends with composition are unchecked. In crystals, the enthalpies of making ZnF₂ and GaF₃ from their metals' oxides and F₂, with O₂ given off, were compared with measured ones, at 298 K and with r²SCAN's harmonic modes. HSE06's were 2.5% off (0.05 eV for each F; a root mean square), within our bar of 0.2 eV, r²SCAN's and DD-PBE0's 3%, and HISS's 6%. In crystalline In₂O₃ and ZnO, r²SCAN's search found no form that traps further electrons. That agrees with measured films of In₂O₃ and (Mg,Zn)O, in which F is a shallow donor, though most of their F gives no carrier. HSE06's gap of amorphous InGaZnO₄ is 21% under measured ones, and DD-PBE0's and HISS's are 8 to 9% over."], "members": [{"member": "cell 1, site 124 (InGa2)", "note": "A form of it settled lower while its hops were searched. One of its forms is shallow in r²SCAN.", "HSE06": 0.74, "DD-PBE0": 0.35, "HISS": 0.38, "HSE06, relaxed": 0.71}, {"member": "cell 1, site 140 (InGa2)", "r²SCAN": 1.44, "HSE06": 1.27, "DD-PBE0": 0.88, "HISS": 0.96, "HSE06, relaxed": 1.23}, {"member": "cell 2, site 133 (InGa2)", "note": "Its charges' forms lie 2.8 Å apart. A form of it settled lower while its hops were searched.", "HSE06": 1.02, "DD-PBE0": 0.64}, {"member": "cell 2, site 170 (In2Ga)", "note": "Its defect led to a lower form of the cell. One of its forms is shallow in r²SCAN.", "DD-PBE0": 0.24, "HISS": 0.38, "HSE06, relaxed": 0.57}, {"member": "cell 3, site 111 (InGa2)", "note": "A form of it settled lower while its hops were searched. One of its forms is shallow in r²SCAN.", "HSE06": 0.69, "DD-PBE0": 0.31, "HISS": 0.41, "HSE06, relaxed": 0.66}, {"member": "cell 3, site 149 (InGa3)", "note": "r²SCAN found no trap at it."}, {"member": "cell 4, site 131 (In2Ga)", "note": "A form of it settled lower while its hops were searched. One of its forms is shallow in r²SCAN.", "HSE06": 0.85, "DD-PBE0": 0.47, "HISS": 0.59, "HSE06, relaxed": 0.82}, {"member": "cell 4, site 163 (In3)", "note": "Its charges' forms lie 2.2 Å apart.", "r²SCAN": 0.76, "HSE06": 0.57, "DD-PBE0": 0.19, "HISS": 0.32, "HSE06, relaxed": 0.53}, {"member": "cell 5, site 122 (In2Ga2)", "note": "One of its forms is shallow in r²SCAN.", "HSE06": 0.81, "DD-PBE0": 0.43, "HISS": 0.53, "HSE06, relaxed": 0.73}, {"member": "cell 5, site 125 (InGa2)", "note": "One of its forms is shallow in r²SCAN.", "HSE06": 0.91, "DD-PBE0": 0.54, "HISS": 0.72, "HSE06, relaxed": 0.87}, {"member": "cell 6, site 76 (InGa2)", "r²SCAN": 1.31, "HSE06": 1.14, "DD-PBE0": 0.75, "HSE06, relaxed": 1.09}, {"member": "cell 6, site 79 (In3Ga)", "note": "Its charges' forms lie 3.6 Å apart.", "r²SCAN": 0.39, "HSE06": 0.2, "DD-PBE0": -0.19, "HISS": -0.13, "HSE06, relaxed": 0.17}, {"member": "cell 7, site 116 (Ga3)", "note": "One of its forms is shallow in r²SCAN.", "HSE06": 1.37, "DD-PBE0": 0.98, "HISS": 1.1, "HSE06, relaxed": 1.33}, {"member": "cell 7, site 87 (InGa2)", "note": "Its charges' forms lie 2.5 Å apart. A form of it settled lower while its hops were searched.", "HSE06": 0.55, "DD-PBE0": 0.13, "HISS": 0.1, "HSE06, relaxed": 0.52}, {"member": "cell 8, site 169 (In2Ga2)", "note": "One of its forms is shallow in r²SCAN.", "HSE06": 1.02, "DD-PBE0": 0.64, "HISS": 0.81}, {"member": "cell 8, site 73 (In2Ga)", "r²SCAN": 0.69, "HSE06": 0.52, "DD-PBE0": 0.12, "HISS": 0.19, "HSE06, relaxed": 0.48}]}, {"quantity": "the formation energy at charge +1, in eV", "methods_and_checks": ["Plane-wave PAW DFT in our DFT code, in periodic amorphous cells of about 72 metal atoms that a learned potential quenched and r²SCAN relaxed. r²SCAN found the structures, and the hybrids are single points there. DD-PBE0 has 1/ε∞ of exact exchange, and HISS is a double range-separated hybrid. Each site is an O that was chosen at random, apart from its cell's others. \"HSE06, relaxed\" is no single point, but has each structure converged again in HSE06. At each charge DFT relaxed starting structures about the site. Where a first round of those gave a form of the wanted sort, with an even number of electrons, a learned potential proposed more. The lowest form of that sort was taken, which needn't be the lowest in the cell. Where hops were searched, it then settled, step by step, into any lower minimum that it reaches with its charge kept, either over less than 0.2 eV or, if that minimum is no hop away, by a way no higher than its lowest hop. The film wasn't annealed about it. At +1 it's the ion F⁻ at the chosen O's site, or within 2.5 Å of it. At −1, r²SCAN searched for a form that traps two further electrons on metals, of which one lies within 4.2 Å of that site or of the ion. Where there is none, or the level (+1/−1) lies over the conduction edge, it's a shallow donor as far as this search shows, and any such trap is at most metastable. Its starts had the ion at or beside its site, so that form and level are for an ion that has had no time to diffuse away. Parting into a neutral vacancy and a distant ion is often lower, and is estimated apart, where both were calculated. That adds the vacancy's formation energy to that of the added ion that is its cell's lowest in r²SCAN, with no interaction or barrier. Charge 0 wasn't searched, since all three traps of one electron that we tested gave it to the band in a larger cell. A formation energy has the Fermi level at the same method's conduction edge, counts F from ½F₂ and O from ½O₂ at rest, and has Kumagai and Oba's correction for a charge's images. A level (q/q′) is the Fermi level at which those charges' lowest forms tie. Unless they say otherwise, levels are counted from the same method's conduction edge in the perfect cell, with its atoms at rest, so a positive one is in the band. The valence edge is that cell's highest filled level, and a level under it means that the holes would rather be in the band. Two charges' forms may lie at different places, and what is calculated from both then includes the energy of that move. A site that has no such form, as one that traps nothing, has no value. At 30 sites of ten such defects in three compositions, r²SCAN's search was repeated with up to twice the starts and other random shakes. Of their 55 forms, 51 kept their energy within 0.05 eV. The other four differed by 0.3 to 0.5 eV (20 to 35% of r²SCAN's mean gap), two each way, so a search can miss a lower form. The two that fell were among the five traps beside F or Cl, so the level (+1/−1) may well be too high, there by 0.15 eV. In cells four times as large, relaxed again in r²SCAN at the lower cutoff and with no new search, 55 formation energies moved by 0.13 eV, and 39 levels by 0.12 (root mean squares; both about 9% of that gap). Those of charged added O, of two holes and of two trapped electrons moved by up to 0.5. At the same structures, 16 r²SCAN levels differed in VASP by 0.04 eV, and 47 formation energies by 0.08 (root mean squares; 3 and 6% of that gap). From each method's conduction edge, 27 two-electron levels of added O, and of N, F or Cl in an O's place, lay on average 0.60 eV higher in r²SCAN than in the RPA with G₀W₀'s edge, and 0.42 higher in HSE06 (20 and 14% of G₀W₀'s gap). DD-PBE0's and HISS's differed from the RPA's by 2 and 4% of it (root mean squares). No energy or level of this defect in an amorphous film was compared with a measurement, so those and their trends with composition are unchecked. In crystals, the enthalpies of making ZnF₂ and GaF₃ from their metals' oxides and F₂, with O₂ given off, were compared with measured ones, at 298 K and with r²SCAN's harmonic modes. HSE06's were 2.5% off (0.05 eV for each F; a root mean square), within our bar of 0.2 eV, r²SCAN's and DD-PBE0's 3%, and HISS's 6%. In crystalline In₂O₃ and ZnO, r²SCAN's search found no form that traps further electrons. That agrees with measured films of In₂O₃ and (Mg,Zn)O, in which F is a shallow donor, though most of their F gives no carrier. HSE06's gap of amorphous InGaZnO₄ is 21% under measured ones, and DD-PBE0's and HISS's are 8 to 9% over."], "members": [{"member": "cell 1, site 124 (InGa2)", "note": "Its own metals are InGa. A form of it settled lower while its hops were searched.", "r²SCAN": -1.05, "HSE06": -0.93, "DD-PBE0": -0.56, "HISS": -0.61, "HSE06, relaxed": -0.9}, {"member": "cell 1, site 140 (InGa2)", "note": "Its own metals are InGa.", "r²SCAN": -1.01, "DD-PBE0": -0.44, "HSE06, relaxed": -0.78}, {"member": "cell 2, site 133 (InGa2)", "note": "Its own metals are Ga2. A form of it settled lower while its hops were searched.", "r²SCAN": -1.2, "HSE06": -1.05, "DD-PBE0": -0.67, "HISS": -0.77, "HSE06, relaxed": -0.98}, {"member": "cell 2, site 170 (In2Ga)", "note": "Its defect led to a lower form of the cell.", "r²SCAN": -1.1, "HSE06": -0.9, "DD-PBE0": -0.52, "HISS": -0.56, "HSE06, relaxed": -0.87}, {"member": "cell 3, site 111 (InGa2)", "note": "Its own metals are InGa. A form of it settled lower while its hops were searched.", "r²SCAN": -0.56, "HSE06": -0.38, "DD-PBE0": 0.0, "HISS": -0.04, "HSE06, relaxed": -0.35}, {"member": "cell 3, site 149 (InGa3)", "note": "Its own metals are InGa. r²SCAN found no trap for further electrons at it.", "r²SCAN": -1.09, "HSE06": -0.9, "DD-PBE0": -0.51, "HISS": -0.6}, {"member": "cell 4, site 131 (In2Ga)", "note": "Its own metals are In2. A form of it settled lower while its hops were searched.", "r²SCAN": -1.21, "HSE06": -0.96, "DD-PBE0": -0.57, "HISS": -0.6}, {"member": "cell 4, site 163 (In3)", "r²SCAN": -1.04, "HSE06": -0.78, "DD-PBE0": -0.38, "HISS": -0.39, "HSE06, relaxed": -0.75}, {"member": "cell 5, site 122 (In2Ga2)", "note": "Its own metals are InGa.", "HSE06": -0.76, "DD-PBE0": -0.38, "HISS": -0.42, "HSE06, relaxed": -0.72}, {"member": "cell 5, site 125 (InGa2)", "r²SCAN": -0.48, "HSE06": -0.27, "DD-PBE0": 0.12, "HISS": 0.14, "HSE06, relaxed": -0.22}, {"member": "cell 6, site 76 (InGa2)", "note": "Its own metals are InGa.", "r²SCAN": -1.29, "HSE06": -1.15, "DD-PBE0": -0.77, "HISS": -0.87, "HSE06, relaxed": -1.09}, {"member": "cell 6, site 79 (In3Ga)", "note": "Its own metals are In3.", "r²SCAN": -0.64, "HSE06": -0.39, "DD-PBE0": 0.01, "HISS": 0.01, "HSE06, relaxed": -0.35}, {"member": "cell 7, site 116 (Ga3)", "note": "Its own metals are Ga2.", "r²SCAN": -0.92, "HSE06": -0.69, "DD-PBE0": -0.31, "HSE06, relaxed": -0.69}, {"member": "cell 7, site 87 (InGa2)", "note": "Its own metals are InGa. A form of it settled lower while its hops were searched.", "r²SCAN": -1.15, "HSE06": -0.92, "DD-PBE0": -0.53, "HISS": -0.54, "HSE06, relaxed": -0.89}, {"member": "cell 8, site 169 (In2Ga2)", "note": "Its own metals are In2Ga.", "r²SCAN": -1.15, "HSE06": -0.88, "HISS": -0.46}, {"member": "cell 8, site 73 (In2Ga)", "r²SCAN": -0.72, "HSE06": -0.52, "DD-PBE0": -0.12, "HISS": -0.1, "HSE06, relaxed": -0.48}]}, {"quantity": "the formation energy at charge −1, in eV", "methods_and_checks": ["Plane-wave PAW DFT in our DFT code, in periodic amorphous cells of about 72 metal atoms that a learned potential quenched and r²SCAN relaxed. r²SCAN found the structures, and the hybrids are single points there. DD-PBE0 has 1/ε∞ of exact exchange, and HISS is a double range-separated hybrid. Each site is an O that was chosen at random, apart from its cell's others. \"HSE06, relaxed\" is no single point, but has each structure converged again in HSE06. At each charge DFT relaxed starting structures about the site. Where a first round of those gave a form of the wanted sort, with an even number of electrons, a learned potential proposed more. The lowest form of that sort was taken, which needn't be the lowest in the cell. Where hops were searched, it then settled, step by step, into any lower minimum that it reaches with its charge kept, either over less than 0.2 eV or, if that minimum is no hop away, by a way no higher than its lowest hop. The film wasn't annealed about it. At +1 it's the ion F⁻ at the chosen O's site, or within 2.5 Å of it. At −1, r²SCAN searched for a form that traps two further electrons on metals, of which one lies within 4.2 Å of that site or of the ion. Where there is none, or the level (+1/−1) lies over the conduction edge, it's a shallow donor as far as this search shows, and any such trap is at most metastable. Its starts had the ion at or beside its site, so that form and level are for an ion that has had no time to diffuse away. Parting into a neutral vacancy and a distant ion is often lower, and is estimated apart, where both were calculated. That adds the vacancy's formation energy to that of the added ion that is its cell's lowest in r²SCAN, with no interaction or barrier. Charge 0 wasn't searched, since all three traps of one electron that we tested gave it to the band in a larger cell. A formation energy has the Fermi level at the same method's conduction edge, counts F from ½F₂ and O from ½O₂ at rest, and has Kumagai and Oba's correction for a charge's images. A level (q/q′) is the Fermi level at which those charges' lowest forms tie. Unless they say otherwise, levels are counted from the same method's conduction edge in the perfect cell, with its atoms at rest, so a positive one is in the band. The valence edge is that cell's highest filled level, and a level under it means that the holes would rather be in the band. Two charges' forms may lie at different places, and what is calculated from both then includes the energy of that move. A site that has no such form, as one that traps nothing, has no value. At 30 sites of ten such defects in three compositions, r²SCAN's search was repeated with up to twice the starts and other random shakes. Of their 55 forms, 51 kept their energy within 0.05 eV. The other four differed by 0.3 to 0.5 eV (20 to 35% of r²SCAN's mean gap), two each way, so a search can miss a lower form. The two that fell were among the five traps beside F or Cl, so the level (+1/−1) may well be too high, there by 0.15 eV. In cells four times as large, relaxed again in r²SCAN at the lower cutoff and with no new search, 55 formation energies moved by 0.13 eV, and 39 levels by 0.12 (root mean squares; both about 9% of that gap). Those of charged added O, of two holes and of two trapped electrons moved by up to 0.5. At the same structures, 16 r²SCAN levels differed in VASP by 0.04 eV, and 47 formation energies by 0.08 (root mean squares; 3 and 6% of that gap). From each method's conduction edge, 27 two-electron levels of added O, and of N, F or Cl in an O's place, lay on average 0.60 eV higher in r²SCAN than in the RPA with G₀W₀'s edge, and 0.42 higher in HSE06 (20 and 14% of G₀W₀'s gap). DD-PBE0's and HISS's differed from the RPA's by 2 and 4% of it (root mean squares). No energy or level of this defect in an amorphous film was compared with a measurement, so those and their trends with composition are unchecked. In crystals, the enthalpies of making ZnF₂ and GaF₃ from their metals' oxides and F₂, with O₂ given off, were compared with measured ones, at 298 K and with r²SCAN's harmonic modes. HSE06's were 2.5% off (0.05 eV for each F; a root mean square), within our bar of 0.2 eV, r²SCAN's and DD-PBE0's 3%, and HISS's 6%. In crystalline In₂O₃ and ZnO, r²SCAN's search found no form that traps further electrons. That agrees with measured films of In₂O₃ and (Mg,Zn)O, in which F is a shallow donor, though most of their F gives no carrier. HSE06's gap of amorphous InGaZnO₄ is 21% under measured ones, and DD-PBE0's and HISS's are 8 to 9% over."], "members": [{"member": "cell 1, site 124 (InGa2)", "note": "Its own metals are InGa. One of its forms is shallow in r²SCAN.", "HSE06": 0.56, "DD-PBE0": 0.14, "HISS": 0.14, "HSE06, relaxed": 0.53}, {"member": "cell 1, site 140 (InGa2)", "note": "Its own metals are InGa.", "r²SCAN": 1.88, "HSE06": 1.71, "DD-PBE0": 1.31, "HISS": 1.42, "HSE06, relaxed": 1.67}, {"member": "cell 2, site 133 (InGa2)", "note": "Its own metals are In2. ", "HSE06": 0.98, "DD-PBE0": 0.61, "HISS": 0.82, "HSE06, relaxed": 0.96}, {"member": "cell 2, site 170 (In2Ga)", "note": "Its defect led to a lower form of the cell. One of its forms is shallow in r²SCAN.", "DD-PBE0": -0.03, "HISS": 0.2, "HSE06, relaxed": 0.26}, {"member": "cell 3, site 111 (InGa2)", "note": "One of its forms is shallow in r²SCAN.", "HSE06": 1.0, "DD-PBE0": 0.61, "HISS": 0.78}, {"member": "cell 4, site 131 (In2Ga)", "note": "Its own metals are In3. One of its forms is shallow in r²SCAN.", "HSE06": 0.74, "DD-PBE0": 0.37, "HISS": 0.58, "HSE06, relaxed": 0.7}, {"member": "cell 4, site 163 (In3)", "note": "Its own metals are InGa.", "r²SCAN": 0.48, "HSE06": 0.36, "DD-PBE0": -0.01, "HISS": 0.26, "HSE06, relaxed": 0.32}, {"member": "cell 5, site 122 (In2Ga2)", "note": "Its own metals are In2. One of its forms is shallow in r²SCAN.", "HSE06": 0.85, "HISS": 0.65, "HSE06, relaxed": 0.75}, {"member": "cell 5, site 125 (InGa2)", "note": "Its own metals are InGa. One of its forms is shallow in r²SCAN.", "HSE06": 1.55, "DD-PBE0": 1.21, "HISS": 1.59, "HSE06, relaxed": 1.51}, {"member": "cell 6, site 76 (InGa2)", "note": "Its own metals are InGa.", "r²SCAN": 1.32, "DD-PBE0": 0.73, "HISS": 0.8, "HSE06, relaxed": 1.09}, {"member": "cell 6, site 79 (In3Ga)", "note": "Its own metals are In3.", "r²SCAN": 0.15, "HSE06": 0.01, "DD-PBE0": -0.38, "HISS": -0.26, "HSE06, relaxed": -0.01}, {"member": "cell 7, site 116 (Ga3)", "note": "One of its forms is shallow in r²SCAN.", "HSE06": 2.04, "DD-PBE0": 1.66, "HISS": 1.88, "HSE06, relaxed": 1.97}, {"member": "cell 7, site 87 (InGa2)", "note": "Its own metals are Ga2.", "r²SCAN": 0.44, "HSE06": 0.17, "DD-PBE0": -0.27, "HISS": -0.34, "HSE06, relaxed": 0.14}, {"member": "cell 8, site 169 (In2Ga2)", "note": "Its own metals are In2Ga. One of its forms is shallow in r²SCAN.", "HSE06": 1.15, "DD-PBE0": 0.8, "HISS": 1.16}, {"member": "cell 8, site 73 (In2Ga)", "note": "Its own metals are InGa.", "r²SCAN": 0.66, "HSE06": 0.51, "DD-PBE0": 0.12, "HISS": 0.28, "HSE06, relaxed": 0.48}]}, {"quantity": "the Fermi level at which the ion at charge +1 would take two electrons and part into a neutral vacancy and a distant ion, from the conduction edge, in eV", "methods_and_checks": ["Plane-wave PAW DFT in our DFT code, in periodic amorphous cells of about 72 metal atoms that a learned potential quenched and r²SCAN relaxed. r²SCAN found the structures, and the hybrids are single points there. DD-PBE0 has 1/ε∞ of exact exchange, and HISS is a double range-separated hybrid. Each site is an O that was chosen at random, apart from its cell's others. \"HSE06, relaxed\" is no single point, but has each structure converged again in HSE06. At each charge DFT relaxed starting structures about the site. Where a first round of those gave a form of the wanted sort, with an even number of electrons, a learned potential proposed more. The lowest form of that sort was taken, which needn't be the lowest in the cell. Where hops were searched, it then settled, step by step, into any lower minimum that it reaches with its charge kept, either over less than 0.2 eV or, if that minimum is no hop away, by a way no higher than its lowest hop. The film wasn't annealed about it. At +1 it's the ion F⁻ at the chosen O's site, or within 2.5 Å of it. At −1, r²SCAN searched for a form that traps two further electrons on metals, of which one lies within 4.2 Å of that site or of the ion. Where there is none, or the level (+1/−1) lies over the conduction edge, it's a shallow donor as far as this search shows, and any such trap is at most metastable. Its starts had the ion at or beside its site, so that form and level are for an ion that has had no time to diffuse away. Parting into a neutral vacancy and a distant ion is often lower, and is estimated apart, where both were calculated. That adds the vacancy's formation energy to that of the added ion that is its cell's lowest in r²SCAN, with no interaction or barrier. Charge 0 wasn't searched, since all three traps of one electron that we tested gave it to the band in a larger cell. A formation energy has the Fermi level at the same method's conduction edge, counts F from ½F₂ and O from ½O₂ at rest, and has Kumagai and Oba's correction for a charge's images. A level (q/q′) is the Fermi level at which those charges' lowest forms tie. Unless they say otherwise, levels are counted from the same method's conduction edge in the perfect cell, with its atoms at rest, so a positive one is in the band. The valence edge is that cell's highest filled level, and a level under it means that the holes would rather be in the band. Two charges' forms may lie at different places, and what is calculated from both then includes the energy of that move. A site that has no such form, as one that traps nothing, has no value. At 30 sites of ten such defects in three compositions, r²SCAN's search was repeated with up to twice the starts and other random shakes. Of their 55 forms, 51 kept their energy within 0.05 eV. The other four differed by 0.3 to 0.5 eV (20 to 35% of r²SCAN's mean gap), two each way, so a search can miss a lower form. The two that fell were among the five traps beside F or Cl, so the level (+1/−1) may well be too high, there by 0.15 eV. In cells four times as large, relaxed again in r²SCAN at the lower cutoff and with no new search, 55 formation energies moved by 0.13 eV, and 39 levels by 0.12 (root mean squares; both about 9% of that gap). Those of charged added O, of two holes and of two trapped electrons moved by up to 0.5. At the same structures, 16 r²SCAN levels differed in VASP by 0.04 eV, and 47 formation energies by 0.08 (root mean squares; 3 and 6% of that gap). From each method's conduction edge, 27 two-electron levels of added O, and of N, F or Cl in an O's place, lay on average 0.60 eV higher in r²SCAN than in the RPA with G₀W₀'s edge, and 0.42 higher in HSE06 (20 and 14% of G₀W₀'s gap). DD-PBE0's and HISS's differed from the RPA's by 2 and 4% of it (root mean squares). No energy or level of this defect in an amorphous film was compared with a measurement, so those and their trends with composition are unchecked. In crystals, the enthalpies of making ZnF₂ and GaF₃ from their metals' oxides and F₂, with O₂ given off, were compared with measured ones, at 298 K and with r²SCAN's harmonic modes. HSE06's were 2.5% off (0.05 eV for each F; a root mean square), within our bar of 0.2 eV, r²SCAN's and DD-PBE0's 3%, and HISS's 6%. In crystalline In₂O₃ and ZnO, r²SCAN's search found no form that traps further electrons. That agrees with measured films of In₂O₃ and (Mg,Zn)O, in which F is a shallow donor, though most of their F gives no carrier. HSE06's gap of amorphous InGaZnO₄ is 21% under measured ones, and DD-PBE0's and HISS's are 8 to 9% over."], "members": [{"member": "cell 1, site 140 (InGa2)", "HSE06": 0.68, "DD-PBE0": 0.3, "HISS": 0.4, "HSE06, relaxed": 0.64}, {"member": "cell 3, site 111 (InGa2)", "note": "A form of it settled lower while its hops were searched.", "r²SCAN": 0.69, "HSE06": 0.61, "DD-PBE0": 0.24, "HISS": 0.42, "HSE06, relaxed": 0.59}, {"member": "cell 3, site 149 (InGa3)", "r²SCAN": 0.7, "HSE06": 0.53, "DD-PBE0": 0.15, "HISS": 0.27, "HSE06, relaxed": 0.5}, {"member": "cell 4, site 131 (In2Ga)", "note": "A form of it settled lower while its hops were searched.", "HSE06": 0.91, "DD-PBE0": 0.52, "HISS": 0.65}, {"member": "cell 4, site 163 (In3)", "r²SCAN": 0.57, "HSE06": 0.37, "DD-PBE0": -0.02, "HISS": 0.09, "HSE06, relaxed": 0.34}, {"member": "cell 5, site 122 (In2Ga2)", "r²SCAN": 1.01, "HSE06": 0.88, "DD-PBE0": 0.52, "HISS": 0.71, "HSE06, relaxed": 0.82}, {"member": "cell 5, site 125 (InGa2)", "r²SCAN": 0.57, "HSE06": 0.44, "DD-PBE0": 0.07, "HISS": 0.24, "HSE06, relaxed": 0.41}, {"member": "cell 6, site 76 (InGa2)", "r²SCAN": 1.0, "HSE06": 0.87, "DD-PBE0": 0.48, "HISS": 0.58, "HSE06, relaxed": 0.82}, {"member": "cell 6, site 79 (In3Ga)", "r²SCAN": 0.37, "HSE06": 0.18, "DD-PBE0": -0.22, "HISS": -0.16, "HSE06, relaxed": 0.14}, {"member": "cell 7, site 116 (Ga3)", "DD-PBE0": 0.56, "HISS": 0.76, "HSE06, relaxed": 0.89}, {"member": "cell 7, site 87 (InGa2)", "note": "A form of it settled lower while its hops were searched.", "r²SCAN": 0.54, "HSE06": 0.43, "DD-PBE0": 0.04, "HISS": 0.17, "HSE06, relaxed": 0.37}, {"member": "cell 8, site 169 (In2Ga2)", "DD-PBE0": 0.12, "HISS": 0.28, "HSE06, relaxed": 0.45}, {"member": "cell 8, site 73 (In2Ga)", "r²SCAN": 0.78, "HSE06": 0.64, "DD-PBE0": 0.26, "HISS": 0.38, "HSE06, relaxed": 0.61}]}, {"quantity": "the energy of filling the same site's vacancy from ½F₂, from charge 0 to +1, with electrons at the conduction edge, in eV", "methods_and_checks": ["Plane-wave PAW DFT in our DFT code, in periodic amorphous cells of about 72 metal atoms that a learned potential quenched and r²SCAN relaxed. r²SCAN found the structures, and the hybrids are single points there. DD-PBE0 has 1/ε∞ of exact exchange, and HISS is a double range-separated hybrid. Each site is an O that was chosen at random, apart from its cell's others. \"HSE06, relaxed\" is no single point, but has each structure converged again in HSE06. At each charge DFT relaxed starting structures about the site. Where a first round of those gave a form of the wanted sort, with an even number of electrons, a learned potential proposed more. The lowest form of that sort was taken, which needn't be the lowest in the cell. Where hops were searched, it then settled, step by step, into any lower minimum that it reaches with its charge kept, either over less than 0.2 eV or, if that minimum is no hop away, by a way no higher than its lowest hop. The film wasn't annealed about it. At +1 it's the ion F⁻ at the chosen O's site, or within 2.5 Å of it. At −1, r²SCAN searched for a form that traps two further electrons on metals, of which one lies within 4.2 Å of that site or of the ion. Where there is none, or the level (+1/−1) lies over the conduction edge, it's a shallow donor as far as this search shows, and any such trap is at most metastable. Its starts had the ion at or beside its site, so that form and level are for an ion that has had no time to diffuse away. Parting into a neutral vacancy and a distant ion is often lower, and is estimated apart, where both were calculated. That adds the vacancy's formation energy to that of the added ion that is its cell's lowest in r²SCAN, with no interaction or barrier. Charge 0 wasn't searched, since all three traps of one electron that we tested gave it to the band in a larger cell. A formation energy has the Fermi level at the same method's conduction edge, counts F from ½F₂ and O from ½O₂ at rest, and has Kumagai and Oba's correction for a charge's images. A level (q/q′) is the Fermi level at which those charges' lowest forms tie. Unless they say otherwise, levels are counted from the same method's conduction edge in the perfect cell, with its atoms at rest, so a positive one is in the band. The valence edge is that cell's highest filled level, and a level under it means that the holes would rather be in the band. Two charges' forms may lie at different places, and what is calculated from both then includes the energy of that move. A site that has no such form, as one that traps nothing, has no value. At 30 sites of ten such defects in three compositions, r²SCAN's search was repeated with up to twice the starts and other random shakes. Of their 55 forms, 51 kept their energy within 0.05 eV. The other four differed by 0.3 to 0.5 eV (20 to 35% of r²SCAN's mean gap), two each way, so a search can miss a lower form. The two that fell were among the five traps beside F or Cl, so the level (+1/−1) may well be too high, there by 0.15 eV. In cells four times as large, relaxed again in r²SCAN at the lower cutoff and with no new search, 55 formation energies moved by 0.13 eV, and 39 levels by 0.12 (root mean squares; both about 9% of that gap). Those of charged added O, of two holes and of two trapped electrons moved by up to 0.5. At the same structures, 16 r²SCAN levels differed in VASP by 0.04 eV, and 47 formation energies by 0.08 (root mean squares; 3 and 6% of that gap). From each method's conduction edge, 27 two-electron levels of added O, and of N, F or Cl in an O's place, lay on average 0.60 eV higher in r²SCAN than in the RPA with G₀W₀'s edge, and 0.42 higher in HSE06 (20 and 14% of G₀W₀'s gap). DD-PBE0's and HISS's differed from the RPA's by 2 and 4% of it (root mean squares). No energy or level of this defect in an amorphous film was compared with a measurement, so those and their trends with composition are unchecked. In crystals, the enthalpies of making ZnF₂ and GaF₃ from their metals' oxides and F₂, with O₂ given off, were compared with measured ones, at 298 K and with r²SCAN's harmonic modes. HSE06's were 2.5% off (0.05 eV for each F; a root mean square), within our bar of 0.2 eV, r²SCAN's and DD-PBE0's 3%, and HISS's 6%. In crystalline In₂O₃ and ZnO, r²SCAN's search found no form that traps further electrons. That agrees with measured films of In₂O₃ and (Mg,Zn)O, in which F is a shallow donor, though most of their F gives no carrier. HSE06's gap of amorphous InGaZnO₄ is 21% under measured ones, and DD-PBE0's and HISS's are 8 to 9% over."], "members": [{"member": "cell 1, site 140 (InGa2)", "r²SCAN": -4.8, "HSE06": -4.44, "DD-PBE0": -4.14, "HISS": -4.62, "HSE06, relaxed": -4.39}, {"member": "cell 3, site 111 (InGa2)", "r²SCAN": -4.66, "HSE06": -4.37, "DD-PBE0": -4.07, "HISS": -4.56, "HSE06, relaxed": -4.35}, {"member": "cell 3, site 149 (InGa3)", "r²SCAN": -4.68, "HSE06": -4.21, "DD-PBE0": -3.88, "HISS": -4.25, "HSE06, relaxed": -4.17}, {"member": "cell 4, site 131 (In2Ga)", "r²SCAN": -5.27, "HSE06": -4.88, "DD-PBE0": -4.56, "HISS": -5.01}, {"member": "cell 4, site 163 (In3)", "r²SCAN": -4.26, "HSE06": -3.81, "DD-PBE0": -3.47, "HISS": -3.89, "HSE06, relaxed": -3.77}, {"member": "cell 5, site 122 (In2Ga2)", "r²SCAN": -5.16, "HSE06": -4.89, "DD-PBE0": -4.61, "HISS": -5.25, "HSE06, relaxed": -4.8}, {"member": "cell 5, site 125 (InGa2)", "r²SCAN": -4.27, "HSE06": -4.02, "DD-PBE0": -3.72, "HISS": -4.31, "HSE06, relaxed": -3.97}, {"member": "cell 6, site 76 (InGa2)", "r²SCAN": -5.31, "HSE06": -4.98, "DD-PBE0": -4.66, "HISS": -5.13, "HSE06, relaxed": -4.91}, {"member": "cell 6, site 79 (In3Ga)", "r²SCAN": -4.04, "HSE06": -3.6, "DD-PBE0": -3.26, "HISS": -3.64, "HSE06, relaxed": -3.55}, {"member": "cell 7, site 116 (Ga3)", "r²SCAN": -5.08, "HSE06": -4.72, "DD-PBE0": -4.4, "HISS": -4.87, "HSE06, relaxed": -4.7}, {"member": "cell 7, site 87 (InGa2)", "r²SCAN": -4.11, "HSE06": -3.71, "DD-PBE0": -3.36, "HISS": -3.69, "HSE06, relaxed": -3.67}, {"member": "cell 8, site 169 (In2Ga2)", "r²SCAN": -4.5, "HSE06": -4.13, "DD-PBE0": -3.83, "HISS": -4.31, "HSE06, relaxed": -4.09}, {"member": "cell 8, site 73 (In2Ga)", "r²SCAN": -4.82, "HSE06": -4.44, "DD-PBE0": -4.11, "HISS": -4.51, "HSE06, relaxed": -4.41}], "agreement": {"margin": 0.05, "all methods": {"on_each_member's_sign": {"agree": 13, "disagree": 0}, "on_each_pair's_order": {"agree": 66, "disagree": 4, "too_close_to_tell": 8}}, "HSE06 against r²SCAN": {"on_each_member's_sign": {"agree": 13, "disagree": 0}, "on_each_pair's_order": {"agree": 73, "disagree": 0, "too_close_to_tell": 5}, "mean_difference": 0.366, "mean_absolute_difference_as_percent_of_the_mean_size": 7.8, "mean_absolute_difference_in_changes_between_members_as_percent_of_their_mean_size": 15.4}, "DD-PBE0 against r²SCAN": {"on_each_member's_sign": {"agree": 13, "disagree": 0}, "on_each_pair's_order": {"agree": 70, "disagree": 0, "too_close_to_tell": 8}, "mean_difference": 0.684, "mean_absolute_difference_as_percent_of_the_mean_size": 14.6, "mean_absolute_difference_in_changes_between_members_as_percent_of_their_mean_size": 19.3}, "HISS against r²SCAN": {"on_each_member's_sign": {"agree": 13, "disagree": 0}, "on_each_pair's_order": {"agree": 67, "disagree": 4, "too_close_to_tell": 7}, "mean_difference": 0.225, "mean_absolute_difference_as_percent_of_the_mean_size": 5.2, "mean_absolute_difference_in_changes_between_members_as_percent_of_their_mean_size": 37.2}, "HSE06, relaxed against r²SCAN": {"on_each_member's_sign": {"agree": 12, "disagree": 0}, "on_each_pair's_order": {"agree": 62, "disagree": 0, "too_close_to_tell": 4}, "mean_difference": 0.409, "mean_absolute_difference_as_percent_of_the_mean_size": 8.8, "mean_absolute_difference_in_changes_between_members_as_percent_of_their_mean_size": 15.7}}}, {"quantity": "the energy of filling the same site's vacancy from ½F₂, from charge +2 to +1, with electrons at the conduction edge, in eV", "methods_and_checks": ["Plane-wave PAW DFT in our DFT code, in periodic amorphous cells of about 72 metal atoms that a learned potential quenched and r²SCAN relaxed. r²SCAN found the structures, and the hybrids are single points there. DD-PBE0 has 1/ε∞ of exact exchange, and HISS is a double range-separated hybrid. Each site is an O that was chosen at random, apart from its cell's others. \"HSE06, relaxed\" is no single point, but has each structure converged again in HSE06. At each charge DFT relaxed starting structures about the site. Where a first round of those gave a form of the wanted sort, with an even number of electrons, a learned potential proposed more. The lowest form of that sort was taken, which needn't be the lowest in the cell. Where hops were searched, it then settled, step by step, into any lower minimum that it reaches with its charge kept, either over less than 0.2 eV or, if that minimum is no hop away, by a way no higher than its lowest hop. The film wasn't annealed about it. At +1 it's the ion F⁻ at the chosen O's site, or within 2.5 Å of it. At −1, r²SCAN searched for a form that traps two further electrons on metals, of which one lies within 4.2 Å of that site or of the ion. Where there is none, or the level (+1/−1) lies over the conduction edge, it's a shallow donor as far as this search shows, and any such trap is at most metastable. Its starts had the ion at or beside its site, so that form and level are for an ion that has had no time to diffuse away. Parting into a neutral vacancy and a distant ion is often lower, and is estimated apart, where both were calculated. That adds the vacancy's formation energy to that of the added ion that is its cell's lowest in r²SCAN, with no interaction or barrier. Charge 0 wasn't searched, since all three traps of one electron that we tested gave it to the band in a larger cell. A formation energy has the Fermi level at the same method's conduction edge, counts F from ½F₂ and O from ½O₂ at rest, and has Kumagai and Oba's correction for a charge's images. A level (q/q′) is the Fermi level at which those charges' lowest forms tie. Unless they say otherwise, levels are counted from the same method's conduction edge in the perfect cell, with its atoms at rest, so a positive one is in the band. The valence edge is that cell's highest filled level, and a level under it means that the holes would rather be in the band. Two charges' forms may lie at different places, and what is calculated from both then includes the energy of that move. A site that has no such form, as one that traps nothing, has no value. At 30 sites of ten such defects in three compositions, r²SCAN's search was repeated with up to twice the starts and other random shakes. Of their 55 forms, 51 kept their energy within 0.05 eV. The other four differed by 0.3 to 0.5 eV (20 to 35% of r²SCAN's mean gap), two each way, so a search can miss a lower form. The two that fell were among the five traps beside F or Cl, so the level (+1/−1) may well be too high, there by 0.15 eV. In cells four times as large, relaxed again in r²SCAN at the lower cutoff and with no new search, 55 formation energies moved by 0.13 eV, and 39 levels by 0.12 (root mean squares; both about 9% of that gap). Those of charged added O, of two holes and of two trapped electrons moved by up to 0.5. At the same structures, 16 r²SCAN levels differed in VASP by 0.04 eV, and 47 formation energies by 0.08 (root mean squares; 3 and 6% of that gap). From each method's conduction edge, 27 two-electron levels of added O, and of N, F or Cl in an O's place, lay on average 0.60 eV higher in r²SCAN than in the RPA with G₀W₀'s edge, and 0.42 higher in HSE06 (20 and 14% of G₀W₀'s gap). DD-PBE0's and HISS's differed from the RPA's by 2 and 4% of it (root mean squares). No energy or level of this defect in an amorphous film was compared with a measurement, so those and their trends with composition are unchecked. In crystals, the enthalpies of making ZnF₂ and GaF₃ from their metals' oxides and F₂, with O₂ given off, were compared with measured ones, at 298 K and with r²SCAN's harmonic modes. HSE06's were 2.5% off (0.05 eV for each F; a root mean square), within our bar of 0.2 eV, r²SCAN's and DD-PBE0's 3%, and HISS's 6%. In crystalline In₂O₃ and ZnO, r²SCAN's search found no form that traps further electrons. That agrees with measured films of In₂O₃ and (Mg,Zn)O, in which F is a shallow donor, though most of their F gives no carrier. HSE06's gap of amorphous InGaZnO₄ is 21% under measured ones, and DD-PBE0's and HISS's are 8 to 9% over."], "members": [{"member": "cell 1, site 140 (InGa2)", "r²SCAN": -3.71, "HSE06": -3.66, "DD-PBE0": -4.1, "HISS": -4.3, "HSE06, relaxed": -3.68}, {"member": "cell 3, site 111 (InGa2)", "r²SCAN": -4.15, "HSE06": -4.09, "DD-PBE0": -4.5, "HISS": -4.63, "HSE06, relaxed": -4.12}, {"member": "cell 3, site 149 (InGa3)", "r²SCAN": -4.13, "HSE06": -3.99, "DD-PBE0": -4.44, "HISS": -4.65, "HSE06, relaxed": -4.02}, {"member": "cell 4, site 131 (In2Ga)", "r²SCAN": -4.25, "HSE06": -4.25, "DD-PBE0": -4.72, "HISS": -5.06, "HSE06, relaxed": -4.3}, {"member": "cell 4, site 163 (In3)", "r²SCAN": -4.91, "HSE06": -5.03, "DD-PBE0": -5.53, "HISS": -6.02, "HSE06, relaxed": -5.05}, {"member": "cell 5, site 122 (In2Ga2)", "r²SCAN": -5.06, "HSE06": -5.07, "DD-PBE0": -5.53, "HISS": -5.83, "HSE06, relaxed": -5.1}, {"member": "cell 5, site 125 (InGa2)", "r²SCAN": -4.58, "HSE06": -4.74, "DD-PBE0": -5.23, "HISS": -5.78, "HSE06, relaxed": -4.77}, {"member": "cell 6, site 76 (InGa2)", "r²SCAN": -4.17, "HSE06": -4.26, "DD-PBE0": -4.72, "HISS": -5.04, "HSE06, relaxed": -4.28}, {"member": "cell 6, site 79 (In3Ga)", "r²SCAN": -5.12, "HSE06": -5.07, "DD-PBE0": -5.52, "HISS": -5.8, "HSE06, relaxed": -5.11}, {"member": "cell 7, site 116 (Ga3)", "r²SCAN": -4.41, "HSE06": -4.49, "DD-PBE0": -4.97, "HISS": -5.35, "HSE06, relaxed": -4.53}, {"member": "cell 7, site 87 (InGa2)", "r²SCAN": -5.33, "HSE06": -5.39, "DD-PBE0": -5.85, "HISS": -6.16}, {"member": "cell 8, site 169 (In2Ga2)", "r²SCAN": -3.44, "HSE06": -3.55, "DD-PBE0": -4.03, "HISS": -4.37, "HSE06, relaxed": -3.6}, {"member": "cell 8, site 73 (In2Ga)", "r²SCAN": -5.25, "HSE06": -5.24, "DD-PBE0": -5.71, "HISS": -6.07, "HSE06, relaxed": -5.28}], "agreement": {"margin": 0.05, "all methods": {"on_each_member's_sign": {"agree": 13, "disagree": 0}, "on_each_pair's_order": {"agree": 67, "disagree": 3, "too_close_to_tell": 8}}, "HSE06 against r²SCAN": {"on_each_member's_sign": {"agree": 13, "disagree": 0}, "on_each_pair's_order": {"agree": 71, "disagree": 0, "too_close_to_tell": 7}, "mean_difference": -0.0246, "mean_absolute_difference_as_percent_of_the_mean_size": 1.6, "mean_absolute_difference_in_changes_between_members_as_percent_of_their_mean_size": 14.5}, "DD-PBE0 against r²SCAN": {"on_each_member's_sign": {"agree": 13, "disagree": 0}, "on_each_pair's_order": {"agree": 71, "disagree": 0, "too_close_to_tell": 7}, "mean_difference": -0.488, "mean_absolute_difference_as_percent_of_the_mean_size": 10.8, "mean_absolute_difference_in_changes_between_members_as_percent_of_their_mean_size": 17.8}, "HISS against r²SCAN": {"on_each_member's_sign": {"agree": 13, "disagree": 0}, "on_each_pair's_order": {"agree": 67, "disagree": 3, "too_close_to_tell": 8}, "mean_difference": -0.812, "mean_absolute_difference_as_percent_of_the_mean_size": 18.0, "mean_absolute_difference_in_changes_between_members_as_percent_of_their_mean_size": 35.0}, "HSE06, relaxed against r²SCAN": {"on_each_member's_sign": {"agree": 12, "disagree": 0}, "on_each_pair's_order": {"agree": 60, "disagree": 0, "too_close_to_tell": 6}, "mean_difference": -0.055, "mean_absolute_difference_as_percent_of_the_mean_size": 1.9, "mean_absolute_difference_in_changes_between_members_as_percent_of_their_mean_size": 16.0}}}, {"quantity": "the barrier of the lowest hop found at charge +1 (F moves to another place), in eV", "methods_and_checks": ["Plane-wave PAW DFT in our DFT code, in periodic amorphous cells of about 72 metal atoms that a learned potential quenched and r²SCAN relaxed. r²SCAN found the structures, and the hybrids are single points there. DD-PBE0 has 1/ε∞ of exact exchange, and HISS is a double range-separated hybrid. Each site is an O that was chosen at random, apart from its cell's others. \"HSE06, relaxed\" is no single point, but has each structure converged again in HSE06. At each charge DFT relaxed starting structures about the site. Where a first round of those gave a form of the wanted sort, with an even number of electrons, a learned potential proposed more. The lowest form of that sort was taken, which needn't be the lowest in the cell. Where hops were searched, it then settled, step by step, into any lower minimum that it reaches with its charge kept, either over less than 0.2 eV or, if that minimum is no hop away, by a way no higher than its lowest hop. The film wasn't annealed about it. At +1 it's the ion F⁻ at the chosen O's site, or within 2.5 Å of it. At −1, r²SCAN searched for a form that traps two further electrons on metals, of which one lies within 4.2 Å of that site or of the ion. Where there is none, or the level (+1/−1) lies over the conduction edge, it's a shallow donor as far as this search shows, and any such trap is at most metastable. Its starts had the ion at or beside its site, so that form and level are for an ion that has had no time to diffuse away. Parting into a neutral vacancy and a distant ion is often lower, and is estimated apart, where both were calculated. That adds the vacancy's formation energy to that of the added ion that is its cell's lowest in r²SCAN, with no interaction or barrier. Charge 0 wasn't searched, since all three traps of one electron that we tested gave it to the band in a larger cell. A hop moves the defect by over 1.5 Å, or changes which anions are bonded to each other. It keeps its charge all the way, and in r²SCAN has a barrier back of at least 0.15 eV. Ways on which the charge leaves for a band weren't aimed at, and don't count. A move of under 2.5 Å counts only if the ion both loses a metal and gains one. Changing places with an O was hardly searched. A hop may only cross the void that it's in, and leaving that can take several times as much, so the lowest doesn't show how mobile it is. Its hops were aimed at places between the film's atoms. Most leave its own site vacant, though an O may move in. Those by way of a second vacancy, which may be far lower, weren't searched. A hop's barrier is r²SCAN's highest saddle over the start, with no zero-point energy or correction for images. Where it has several, those within 0.1 eV of that one were tested too, and some lower ones, as where its prefactor is large. Its rate adds the waiting time over any of them that lengthens the wait by a quarter or more in some method. An untested one may still be the slowest. A rate is along that one way, and counts no time in any minimum but the start. A hop's end may fall further. A single hop may be undone, so these aren't the activation energies of diffusion. A hop is a site's lowest of its sort in r²SCAN, even where the defect would sooner ionise. A site has no value where none of that sort was converged, and may have none where its search suggests a lower one, so those that have one needn't be typical. Nor has it one in a method in which the hop is shallow, with a filled level at its start or a counted saddle over the conduction edge or within 0.3 eV of it. Of a site's hops that end with the same sort of bonds among anions, only the lowest counts, and none does where a lower way was left unjoined. At 14 sites of seven such defects in two compositions, r²SCAN's search was repeated with about twice the starts and paths. Two, of F and Cl in an O's place, found lower starts and hadn't ended. Of the others' 14 lowest barriers, eight stayed within 0.05 eV, and six fell, by 3 to 23%, so a lower hop is often missed. Converged again in cells four times as large, in r²SCAN at the lower cutoff, 13 barriers moved by 0.06 eV (root mean square; 4% of their mean), and one of them by about 20%. Another, which moves 26 atoms, didn't converge there. At the same structures, 94 r²SCAN barriers, none of them O₂'s, differed in VASP by 0.05 eV (root mean square; 4% of their mean), and the oxide ion's by 9%. Against the RPA at the same structures, 131 barriers of F, Cl, N₂ and the oxide ion differed by 8% in r²SCAN, 4% in HSE06, 5% in DD-PBE0 and 14% in HISS (root mean squares, over their mean of 1.3 eV). These defects' prefactors weren't tested, and nor was the harmonic approximation. We know of no measured barrier or rate that is surely this defect's, so these values are unchecked."], "members": [{"member": "cell 1, site 140 (InGa2)", "note": "Its own metals are InGa.", "r²SCAN": 2.04, "HSE06": 2.12, "DD-PBE0": 2.18, "HISS": 2.48, "HSE06, relaxed": 2.1}, {"member": "cell 2, site 133 (InGa2)", "note": "Its own metals are Ga2. It starts from a lower form than the first search's, into which it settled.", "r²SCAN": 0.38, "HSE06": 0.41, "DD-PBE0": 0.43, "HISS": 0.52, "HSE06, relaxed": 0.4}, {"member": "cell 2, site 170 (In2Ga)", "note": "Its defect led to a lower form of the cell.", "r²SCAN": 1.62, "HSE06": 1.65, "DD-PBE0": 1.68, "HISS": 1.8, "HSE06, relaxed": 1.65}, {"member": "cell 3, site 111 (InGa2)", "note": "Its own metals are InGa.", "r²SCAN": 0.48, "HSE06": 0.41, "DD-PBE0": 0.39, "HISS": 0.29, "HSE06, relaxed": 0.41}, {"member": "cell 3, site 149 (InGa3)", "note": "Its own metals are InGa.", "r²SCAN": 1.45, "HSE06": 1.47, "DD-PBE0": 1.49, "HISS": 1.64, "HSE06, relaxed": 1.47}, {"member": "cell 4, site 131 (In2Ga)", "note": "Its own metals are In2. It starts from a lower form than the first search's, into which it settled.", "r²SCAN": 1.77, "HSE06": 1.75, "DD-PBE0": 1.75, "HISS": 1.73}, {"member": "cell 4, site 163 (In3)", "r²SCAN": 1.36, "HSE06": 1.42, "DD-PBE0": 1.44, "HISS": 1.56, "HSE06, relaxed": 1.41}, {"member": "cell 5, site 122 (In2Ga2)", "note": "Its own metals are InGa.", "HSE06": 1.16, "DD-PBE0": 1.17, "HISS": 1.24, "HSE06, relaxed": 1.14}, {"member": "cell 5, site 125 (InGa2)", "r²SCAN": 1.97, "HSE06": 2.02, "DD-PBE0": 2.06, "HISS": 2.33, "HSE06, relaxed": 2.01}, {"member": "cell 6, site 76 (InGa2)", "note": "Its own metals are InGa.", "r²SCAN": 1.32, "HSE06": 1.3, "DD-PBE0": 1.3, "HISS": 1.31, "HSE06, relaxed": 1.28}, {"member": "cell 6, site 79 (In3Ga)", "note": "Its own metals are In3.", "r²SCAN": 0.81, "HSE06": 0.75, "DD-PBE0": 0.73, "HISS": 0.66, "HSE06, relaxed": 0.73}, {"member": "cell 7, site 116 (Ga3)", "note": "Its own metals are Ga2.", "DD-PBE0": 0.96, "HSE06, relaxed": 0.98}, {"member": "cell 7, site 87 (InGa2)", "note": "Its own metals are InGa. It starts from a lower form than the first search's, into which it settled.", "r²SCAN": 2.6, "HSE06": 2.71, "DD-PBE0": 2.73, "HISS": 2.89, "HSE06, relaxed": 2.7}, {"member": "cell 8, site 169 (In2Ga2)", "note": "Its own metals are In2Ga.", "r²SCAN": 0.58, "HSE06": 0.53, "DD-PBE0": 0.53, "HISS": 0.51, "HSE06, relaxed": 0.52}, {"member": "cell 8, site 73 (In2Ga)", "r²SCAN": 0.58, "HSE06": 0.56, "DD-PBE0": 0.57, "HISS": 0.57, "HSE06, relaxed": 0.56}]}]}